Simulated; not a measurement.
{"formula": "KCuF3", "space_group": "I4/mcm", "property": "the electronic and static permittivities, Born charges and optical vibrations at Γ", "method": {"name": "the dielectric response, starting from the crystal as relaxed in r²SCAN+D3", "program": "our DFT code", "run_in": "r²SCAN+D3, with HSE06's ε∞", "as_run": ["Our DFT code calculated the vibrations at Γ and the Born charges in r²SCAN+D3, from the forces and the Berry phases with atoms moved, for the relaxed crystal, in its magnetic order. Perturbation theory here doesn't take that functional with spin, so the electronic permittivity is HSE06's, on the same structure. In our tests HSE06's electronic permittivity was 5% below the measured one in MnO, and 7 to 25% below PBEsol+U's in four oxides."], "by_quantity": ["birefringence: HSE06, on the structure from r²SCAN+D3, of the electrons alone, at long wavelengths; in size", "electronic permittivity: HSE06, on the structure from r²SCAN+D3", "refractive index: HSE06, on the structure from r²SCAN+D3, of the electrons alone, at long wavelengths"], "in_general": "Perturbation theory gives the electronic permittivity and, except in most magnets, the Born charges. Where it can't take the ground state's functional, another stands in. Harmonic vibrations give the ions' part. Against measurements, r²SCAN's electronic permittivity was typically 5% off (HSE06's 2%), at worst 31% high or 66% low, and the top frequency 3%. Across 120 crystals, r²SCAN's static permittivity was typically 4% off below 20, and 21% above. Our DFT code gives the electrons' response and force constants. A repeat uses VASP. Our own scripts take slopes where runs give only forces or Berry phases, impose symmetry and sum rules, find the modes, and apply Gonze and Lee's formulas."}, "notes": ["Our DFT code calculated the vibrations at Γ and the Born charges in r²SCAN+D3, from the forces and the Berry phases with atoms moved, for the relaxed crystal, in its magnetic order. Perturbation theory here doesn't take that functional with spin, so the electronic permittivity is HSE06's, on the same structure. In our tests HSE06's electronic permittivity was 5% below the measured one in MnO, and 7 to 25% below PBEsol+U's in four oxides."], "structure": {"cell": {"a": 5.789, "c": 7.796}, "sites": [["K", "4a", 0, 0, 0.25], ["Cu", "4d", 0, 0.5, 0], ["F", "4b", 0, 0.5, 0.25], ["F", "8h", 0.2301, 0.7301, 0]], "relaxed_in": "r²SCAN+D3", "starting_structure": "a measured one from the Crystallography Open Database"}, "values": {"electronic_permittivity": "2.36 (in HSE06, on the structure from r²SCAN+D3)", "static_permittivity": 6.4, "refractive_index": "1.536 (in HSE06, on the structure from r²SCAN+D3)", "birefringence": "0.02 (in HSE06, on the structure from r²SCAN+D3)", "lowest_optical_vibration_at_Γ_in_cm⁻¹": "57 (in r²SCAN+D3)", "highest_vibration_at_Γ_without_the_longitudinal_shift_in_cm⁻¹": "502 (in r²SCAN+D3)", "highest_vibration_at_Γ_with_the_longitudinal_shift_in_cm⁻¹": 574}, "notes_on_the_results": {"notes": ["Electronic permittivity ε∞, with the ions held: 2.34 in the plane of a and b and 2.40 along c, with a mean of 2.36. Well below the gap and above the vibrations, the mean gives a refractive index of 1.536, and the birefringence is 0.020, with the higher index for a field along c.", "Born charges in e, as means over directions: K +1.20, Cu +2.11 (principal values +1.59, +2.27 and +2.48), F1 −1.08 (principal values −1.85, −0.70 and −0.70), F2 −1.12 (principal values −1.71, −0.83 and −0.81).", "Static permittivity, with the ions free and the cell held: 6.54 in the plane of a and b and 6.08 along c, with a mean of 6.39. Of the 4.03 that the ions add to the mean, 1.38 comes from the vibration at 131 cm⁻¹ (kinetic energy 73% K, 14% F and 13% Cu), 0.77 from that at 205 cm⁻¹ (59% Cu and 40% F) and 0.53 from that at 134 cm⁻¹ (75% K and 16% Cu). The polar vibrations' mean frequency, weighted by what each adds and taken over inverse squares, is 167 cm⁻¹.", "Optical vibrations at Γ, without the longitudinal shift, run from 57 to 502 cm⁻¹, and number 27. The lowest one's kinetic energy is 99% F, and the highest one's 100% F. With the field that a long polar wave brings, the highest frequency in any direction is 574 cm⁻¹, and that vibration's kinetic energy is 78% F and 21% Cu.", "For comparison, the crystal was relaxed again and calculated wholly in PBEsol, with a U of 7 eV on Cu, without dispersion forces. Its volume there is 2.6% larger. That gives a mean electronic permittivity of 2.64 and a static one of 8.56, with the lowest vibration at 3 cm⁻¹."]}, "run_times": {"this_calculation": ["Our DFT code, r²SCAN+D3 finite-difference Γ-point phonons with their ground state (20 atoms, 96 k-points, spin-polarised): 6.6 min on 16 vCPUs (AMD EPYC).", "Our DFT code, r²SCAN+D3 single point with Berry-phase polarisation, 10 runs (20 atoms, 245 k-points, spin-polarised): 48 s to 3.6 min each on 16 vCPUs, summing to 18 min.", "Our DFT code, HSE06 single point (20 atoms, 36 k-points, spin-polarised): 29 s on 16 vCPUs (AMD EPYC).", "Our DFT code, HSE06 DFPT permittivity and Born charges with their ground state (20 atoms, 36 k-points, spin-polarised): 8.6 min on 32 vCPUs (AMD EPYC).", "Our DFT code, PBEsol+U single point, 5 runs (20 atoms, spin-polarised): from 6 s (36 k-points) to 14 s (150 k-points) on 4 vCPUs (Intel Xeon), summing to 39 s.", "Our DFT code, PBEsol+U search for the lowest filling of the orbitals, 2 runs (20 atoms, spin-polarised, light settings): 3 s (8 k-points) and 27 s (18 k-points) on 4 vCPUs (Intel Xeon).", "Our DFT code, PBEsol+U relaxation (20 atoms, 36 k-points, spin-polarised, 6 steps): 15 s on 4 vCPUs (Intel Xeon).", "Our DFT code, PBEsol+U single point with band energies, 2 runs (20 atoms, 150 k-points, spin-polarised): 10 s (bands at 45 k-points) and 10 s (bands at 17 k-points) on 16 vCPUs (AMD EPYC).", "Our DFT code, PBEsol+U DFPT Γ-point phonons, permittivity and Born charges with their ground state (20 atoms, 64 k-points, 64-point k-mesh for the field's response in a reduced basis, spin-polarised): 8.0 min on 16 vCPUs (AMD EPYC).", "Together these used 14 vCPU-hours."]}}